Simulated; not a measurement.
{"formula": "LiBaAlP2", "space_group": "C2/m", "property": "relaxed structure and formation energy", "method": {"name": "r²SCAN", "program": "dft", "known_error": "On compounds other than oxides and halides in our tests, it missed measured formation enthalpies by 0.06 eV per atom and volumes by 1.6% on average. Its competing phases and elements may have used any of our builds. Put on one zero, their energies agreed within 0.13 meV per atom in nine of ten, but about one magnetic run in fifty ended in another state."}, "notes": ["A learned potential took the relaxation's first steps, and DFT finished it. No distortion of lower symmetry was looked for, except any that an order of spins or orbitals brings, so the crystal may be unstable against one.", "The hull is built from a list of measured and predicted phases of these elements, in the same method. Most of those were relaxed by a learned potential and then loosely by DFT, which in a few left the potential's cell as it was.", "A label such as P1 counts that element's sites, in the structure's order.", "The formation energy is relative to bcc Li, bcc Ba, fcc Al and black P (measured enthalpies usually start from red P or else from white P, which lies higher).", "Our list of phases has no other structure of this formula, so none was compared."], "structure": {"cell": {"a": 13.08, "b": 4.068, "c": 9.894, "beta": 122.26}, "sites": [["Li", "4i", 0.151, 0, 0.4339], ["Ba", "4i", 0.3233, 0, 0.8553], ["Al", "4i", 0.4686, 0, 0.3274], ["P", "4i", 0.0525, 0, 0.8285], ["P", "4i", 0.3391, 0, 0.4252]], "relaxed_in": "r²SCAN", "before_relaxation": {"source": "a calculated one from the Alexandria database", "space_group": "C2/m", "cell": {"a": 13.131, "b": 4.09, "c": 9.939, "beta": 122.23}, "sites": [["Li", "4i", 0.1507, 0, 0.433], ["Ba", "4i", 0.3215, 0, 0.8544], ["Al", "4i", 0.4684, 0, 0.3269], ["P", "4i", 0.0524, 0, 0.8293], ["P", "4i", 0.339, 0, 0.4255]]}}, "values": {"formation_energy_eV_per_atom": -1.061, "energy_above_hull_meV_per_atom": 0, "cohesive_energy_eV_per_atom": 3.86, "band_gap_eV": 1.1, "gap_is_direct": false, "least_direct_gap_eV": 1.18, "density_g_per_cm3": 3.48, "volume_Å3_per_atom": 22.26, "magnetic_order": "none", "dimensions_of_bonding": 3, "is_polar": false, "nearest_neighbours_Å": {"Al–P": 2.36, "Li–P": 2.43, "Ba–P": 3.17}, "neighbours": {"Li": "4 P (2 at 2.43, 1 at 2.51 and 1 at 2.54 Å) and 2 Al at 2.87 Å [LiP₄ tetrahedron, angles 105 to 119°]", "Ba": "7 P at 3.17 to 3.75 Å and 3 Li (1 at 3.53 and 2 at 3.67 Å) [1 more P at 4.37 Å]", "Al": "4 P (1 at 2.36, 1 at 2.40 and 2 at 2.48 Å) and 2 Li at 2.87 Å [AlP₄ tetrahedron, angles 100 to 113°]", "P1": "2 Al at 2.48 Å, 1 Li at 2.54 Å and 5 Ba (2 at 3.34, 1 at 3.41 and 2 at 3.75 Å)", "P2": "2 Al at 2.36 and 2.40 Å, 3 Li (2 at 2.43 and 1 at 2.51 Å) and 2 Ba at 3.17 Å"}, "shortest_distances_of_other_pairs_Å": {"Li–Li": 2.99, "Al–Al": 3.06, "Ba–Al": 3.82, "Ba–Ba": 3.93}, "lowest_mixture_of_other_formulas": [{"formula": "Ba3Al2P4", "space_group": "Pnma", "share_of_atoms": 0.6, "formation_energy_eV_per_atom": -1.185, "structure_is_from": "the Materials Project"}, {"formula": "Li3AlP2", "space_group": "Cmce", "share_of_atoms": 0.4, "formation_energy_eV_per_atom": -0.863, "structure_is_from": "our own calculations"}], "energy_above_that_mixture_meV_per_atom": -4}, "notes_on_the_results": {"notes": ["Through its 4 P, Li shares edges with 2 Li, 3 Ba and 2 Al, and corners with 2 Li (Li–P–Li 114°), 5 Ba and 4 Al. Through its 7 P, Ba shares faces with 3 Ba, edges with 3 Li, 4 Ba and 4 Al, and corners with 5 Li, 4 Ba and 6 Al. Through its 4 P, Al shares edges with 2 Li, 4 Ba and 1 Al, and corners with 4 Li, 6 Ba and 2 Al (Al–P–Al 110°).", "The relaxed crystal is itself among the listed phases, one from Alexandria.", "No moments survive from a start with parallel spins.", "The band gap is indirect, from a point near k = (0.61, 0, −0.12) to the zone-boundary point k = (1, 0, 0). At their nearest, the two edges' k-points lie 0.28 Å⁻¹ apart. The least direct gap lies at a point near k = (0.8, 0, −0.07). Here k is in the reciprocal axes of the conventional cell.", "At its size, the gap in r²SCAN is typically 20 to 40% too narrow, by our tests, and can be under half the real one."]}, "run_times": {"relaxation_and_ground_state": ["The learned potential PET-MAD, first guess at the structure, which DFT may not use (10 atoms): 12 s on 4 vCPUs (AMD EPYC).", "r²SCAN single point, 2 runs (10 atoms): 15 s (48 k-points, spin-polarised) and 29 s (200 k-points) on 4 vCPUs (Intel Xeon).", "r²SCAN relaxation (10 atoms, 48 k-points, 4 steps): 15 s on 4 vCPUs (Intel Xeon).", "r²SCAN single point with band energies, 4 runs (10 atoms, 48 k-points): from 10 s (bands at 21 k-points) to 20 s (bands at 89 k-points) on 4 vCPUs (Intel Xeon), summing to 57 s.", "Together these used 8.5 vCPU-minutes."]}}